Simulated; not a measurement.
{"pair": "Al–Ga", "atomic_numbers": [13, 31], "series": ["Short-range repulsion between Al and another atom", "Short-range repulsion between Ga and another atom"], "about": "The energy of two neutral atoms as they're pushed together, over that of the separate atoms in the same method. It sets how an ion scatters and slows in plasma etching, sputtering and implantation. Each value is that of the lowest electronic state found with the nuclei at rest. A real collision can be too fast to stay in that state, and can eject electrons, and in a solid the neighbours change the last few eV.", "method": "All-electron calculations in PySCF, spin-unrestricted, with scalar relativity (spin-free X2C), Gaussian nuclei, density fitting and no spin–orbit coupling. The basis is Dyall's uncontracted all-electron triple-zeta one, to which we added even-tempered diffuse functions, and d and f functions in its gaps. It has no counterpoise correction. Of the functionals, r²SCAN is the main one, and only ωB97M-V has a term for dispersion.", "search": "At each distance r²SCAN searched the spins and the numbers of filled σ, π, δ and φ orbitals, in the like double-zeta basis, with real orbitals and the symmetry C2v. It moved one electron at a time, tried the neighbouring distances' configurations and orbitals, and tried opposite spins on the two atoms. The other methods ranked up to twelve of its configurations within 2 eV of its lowest, in that basis. Its own lowest few and each of theirs were then run in the triple-zeta basis, where each method gives its lowest. They all start from r²SCAN's orbitals, so they can miss a state that it puts higher or lacks, as where Hartree–Fock would part the two spins further, or slide into another of the same symmetry. No solution's stability was tested, so one may be a saddle point, and too high. For each free atom, up to eight within 2 eV were run in every method. A d-block atom was also run from every high-spin filling of its s and d orbitals, and of their hybrids. Under about 100 eV, Hartree–Fock then made a like search of its own for the pair, and gives the lower of its two results. MP2 and CCSD(T) weren't run on that search's states.", "correlated_methods": "CCSD(T) is unrestricted MP2 in the triple-zeta basis, plus the difference between CCSD(T) and MP2 in the double-zeta one, without its highest empty orbitals. For the pair it's the lowest over the configurations that are lowest in r²SCAN, ωB97M-V or MP2. A run with an amplitude over 0.6 has broken down, and isn't counted, for the pair or for an atom. CCSD(T) also needs the same Hartree–Fock determinant in both bases. So under 100 eV it isn't given where a jump in the difference between their MP2 correlation energies suggests otherwise, as at about 0.2% of points. MP2 and CCSD(T) correlate the outer 32 of the 44 electrons, and are given only at distances where a gap still lies between those and the rest. In MP2 tests of four heavy pairs that freeze shallow shells, that raised the repulsion by up to 4% at 20 to 110 eV, and by up to 16% at a few eV.", "formulas": "ZBL, Kr–C and Molière aren't calculations of this pair. They're the general screened Coulomb formulas that simulators of sputtering and implantation use, with the last two on Firsov's screening length, as in SDTrimSP's manual (Mutzke et al., report IPP 2019-02).", "numerical_checks": "A sample of 89 pairs was searched again, about twice as widely. Atoms with open d shells are the hardest to search, and there is one such atom in 39 of those pairs, and two in 14. Of the sample's 1845 distances, the second search was over 0.05 eV lower at 5 (at worst by 0.08 eV, for Mg–La at 2.2 Å, or 4% of its energy of 2.11 eV), and the first at 4 (at worst by 0.12 eV, for Br–Zr at 2 Å, or 7.1% of its energy of -1.67 eV). At 24 test geometries of 12 pairs, a much finer grid, exact integrals on the same density, and dropping fewer nearly dependent functions each moved r²SCAN's repulsion by at most 0.004 eV, and at most 0.7%.", "lab_check": "This sort of pair hasn't been checked against measurements, which we have only for pairs of noble gases. Pairs of noble gases missed our check against 26 curves of 14 pairs, which were fitted to the scattering of fast beams between 1954 and 1974, and mostly come from one review (Leonas, Sov. Phys. Usp. 15, 266 (1973)). At the middles of those curves, from 0.4 to 78 eV, r²SCAN's closest approach is off by a mean 5.4% (the mark was 5%, the signed mean is +3.7% and the worst 13%), CCSD(T)'s by 5.4% and the ZBL formula's by 9.7%. In its changes between pairs, of a mean 0.61 Å, r²SCAN is off by 21% (the mark was a third), with the right sign in 219 of the 222 over 0.1 Å.", "free_atoms_in_r²SCAN": {"Al": {"spin": 1, "highest_filled_level_eV": -3.33}, "Ga": {"spin": 1, "highest_filled_level_eV": -3.18}}, "energies_eV": [{"distance_Å": 0.2, "r²SCAN": 7703.2, "LDA": 7689.0, "PBE0": 7700.2, "ωB97M-V": 7704.4, "Hartree–Fock": 7705.4, "MP2": 7704.3, "CCSD(T)": 7703.6, "ZBL": 7634.5, "Kr–C": 7740.1, "Molière": 7484.6}, {"distance_Å": 0.25, "r²SCAN": 4854.0, "LDA": 4842.0, "PBE0": 4852.0, "ωB97M-V": 4855.1, "Hartree–Fock": 4859.1, "MP2": 4856.4, "CCSD(T)": 4855.8, "ZBL": 4756.1, "Kr–C": 4882.7, "Molière": 4800.0}, {"distance_Å": 0.3, "r²SCAN": 3174.1, "LDA": 3164.4, "PBE0": 3173.0, "ωB97M-V": 3175.5, "Hartree–Fock": 3179.8, "MP2": 3176.2, "CCSD(T)": 3176.0, "ZBL": 3132.7, "Kr–C": 3258.0, "Molière": 3284.4}, {"distance_Å": 0.35, "r²SCAN": 2148.6, "LDA": 2140.0, "PBE0": 2148.1, "ωB97M-V": 2150.0, "Hartree–Fock": 2156.0, "MP2": 2150.3, "CCSD(T)": 2150.7, "ZBL": 2150.2, "Kr–C": 2261.6, "Molière": 2352.8}, {"distance_Å": 0.4, "r²SCAN": 1496.2, "LDA": 1488.9, "PBE0": 1495.5, "ωB97M-V": 1497.3, "Hartree–Fock": 1501.0, "MP2": 1497.6, "CCSD(T)": 1497.6, "ZBL": 1524.0, "Kr–C": 1617.4, "Molière": 1742.3}, {"distance_Å": 0.45, "r²SCAN": 1074.0, "LDA": 1067.8, "PBE0": 1073.3, "ωB97M-V": 1075.0, "Hartree–Fock": 1077.4, "MP2": 1075.0, "CCSD(T)": 1074.9, "ZBL": 1108.7, "Kr–C": 1184.3, "Molière": 1322.2}, {"distance_Å": 0.5, "r²SCAN": 795.2, "LDA": 789.8, "PBE0": 794.6, "ωB97M-V": 796.1, "Hartree–Fock": 798.1, "MP2": 796.0, "CCSD(T)": 795.8, "ZBL": 824.0, "Kr–C": 884.2, "Molière": 1022.0}, {"distance_Å": 0.6, "r²SCAN": 467.7, "LDA": 463.7, "PBE0": 467.8, "ωB97M-V": 469.0, "Hartree–Fock": 471.3, "MP2": 469.1, "CCSD(T)": 469.2, "ZBL": 478.8, "Kr–C": 516.6, "Molière": 634.9}, {"distance_Å": 0.7, "r²SCAN": 275.8, "LDA": 272.2, "PBE0": 276.1, "ωB97M-V": 276.6, "Hartree–Fock": 279.5, "MP2": 276.1, "CCSD(T)": 276.4, "ZBL": 293.1, "Kr–C": 317.2, "Molière": 408.7}, {"distance_Å": 0.8, "r²SCAN": 162.1, "LDA": 160.0, "PBE0": 162.5, "ωB97M-V": 163.1, "Hartree–Fock": 164.4, "MP2": 162.4, "CCSD(T)": 162.7, "ZBL": 186.4, "Kr–C": 202.3, "Molière": 269.5}, {"distance_Å": 0.9, "r²SCAN": 98.59, "LDA": 97.07, "PBE0": 99.14, "ωB97M-V": 99.54, "Hartree–Fock": 100.5, "MP2": 98.88, "CCSD(T)": 99.13, "ZBL": 122.1, "Kr–C": 132.9, "Molière": 180.7}, {"distance_Å": 1.0, "r²SCAN": 62.67, "LDA": 61.51, "PBE0": 63.25, "ωB97M-V": 63.57, "Hartree–Fock": 64.45, "MP2": 62.97, "CCSD(T)": 63.23, "ZBL": 81.92, "Kr–C": 89.41, "Molière": 122.8}, {"distance_Å": 1.1, "r²SCAN": 41.42, "LDA": 40.34, "PBE0": 41.93, "ωB97M-V": 42.16, "Hartree–Fock": 43.23, "MP2": 41.64, "CCSD(T)": 41.87, "ZBL": 56.07, "Kr–C": 61.25, "Molière": 84.31}, {"distance_Å": 1.2, "r²SCAN": 27.93, "LDA": 26.99, "PBE0": 28.42, "ωB97M-V": 28.62, "Hartree–Fock": 29.87, "MP2": 28.18, "CCSD(T)": 28.43, "ZBL": 39.04, "Kr–C": 42.57, "Molière": 58.37}, {"distance_Å": 1.3, "r²SCAN": 18.97, "LDA": 18.12, "PBE0": 19.44, "ωB97M-V": 19.62, "Hartree–Fock": 20.95, "MP2": 19.26, "CCSD(T)": 19.5, "ZBL": 27.61, "Kr–C": 29.93, "Molière": 40.7}, {"distance_Å": 1.4, "r²SCAN": 12.75, "LDA": 11.97, "PBE0": 13.19, "ωB97M-V": 13.38, "Hartree–Fock": 14.72, "MP2": 13.13, "CCSD(T)": 13.3, "ZBL": 19.8, "Kr–C": 21.24, "Molière": 28.54}, {"distance_Å": 1.5, "r²SCAN": 8.323, "LDA": 7.607, "PBE0": 8.726, "ωB97M-V": 8.932, "Hartree–Fock": 10.22, "MP2": 8.8, "CCSD(T)": 8.885, "ZBL": 14.39, "Kr–C": 15.19, "Molière": 20.12}, {"distance_Å": 1.6, "r²SCAN": 5.141, "LDA": 4.487, "PBE0": 5.514, "ωB97M-V": 5.737, "Hartree–Fock": 6.919, "MP2": 5.473, "CCSD(T)": 5.637, "ZBL": 10.58, "Kr–C": 10.93, "Molière": 14.25}, {"distance_Å": 1.8, "r²SCAN": 1.244, "LDA": 0.709, "PBE0": 1.568, "ωB97M-V": 1.82, "Hartree–Fock": 2.781, "MP2": 1.52, "CCSD(T)": 1.709, "ZBL": 5.905, "Kr–C": 5.745, "Molière": 7.226}, {"distance_Å": 2.0, "r²SCAN": -0.635, "LDA": -1.077, "PBE0": -0.352, "ωB97M-V": -0.088, "Hartree–Fock": 0.736, "MP2": -0.349, "CCSD(T)": -0.204, "ZBL": 3.425, "Kr–C": 3.065, "Molière": 3.71}, {"distance_Å": 2.2, "r²SCAN": -1.415, "LDA": -1.798, "PBE0": -1.171, "ωB97M-V": -0.913, "Hartree–Fock": -0.136, "MP2": -1.098, "CCSD(T)": -1.015, "ZBL": 2.05, "Kr–C": 1.654, "Molière": 1.924}], "closest_approach": {"about": "The turning point of a head-on collision with that energy in the centre-of-mass frame, by interpolating each method's energies.", "values": [{"energy_eV": 1, "distance_Å": {"r²SCAN": 1.819, "LDA": 1.778, "PBE0": 1.845, "ωB97M-V": 1.868, "Hartree–Fock": 1.965, "MP2": 1.842, "CCSD(T)": 1.857, "ZBL": 2.498, "Kr–C": 2.365, "Molière": 2.402}, "formulas'_errors_in_%_of_r²SCAN's_distance": {"ZBL": 37.3, "Kr–C": 30.0, "Molière": 32.0}, "of_the_methods_but_Hartree–Fock": {"spread_in_%_of_r²SCAN's_distance": 5.0, "against_ZBL": "all stop the atoms closer together"}}, {"energy_eV": 3, "distance_Å": {"r²SCAN": 1.692, "LDA": 1.663, "PBE0": 1.71, "ωB97M-V": 1.723, "Hartree–Fock": 1.785, "MP2": 1.707, "CCSD(T)": 1.717, "ZBL": 2.051, "Kr–C": 2.007, "Molière": 2.064}, "formulas'_errors_in_%_of_r²SCAN's_distance": {"ZBL": 21.2, "Kr–C": 18.6, "Molière": 22.0}, "of_the_methods_but_Hartree–Fock": {"spread_in_%_of_r²SCAN's_distance": 3.6, "against_ZBL": "all stop the atoms closer together"}}, {"energy_eV": 10, "distance_Å": {"r²SCAN": 1.458, "LDA": 1.441, "PBE0": 1.468, "ωB97M-V": 1.473, "Hartree–Fock": 1.506, "MP2": 1.469, "CCSD(T)": 1.472, "ZBL": 1.619, "Kr–C": 1.627, "Molière": 1.704}, "formulas'_errors_in_%_of_r²SCAN's_distance": {"ZBL": 11.0, "Kr–C": 11.6, "Molière": 16.8}, "of_the_methods_but_Hartree–Fock": {"spread_in_%_of_r²SCAN's_distance": 2.2, "against_ZBL": "all stop the atoms closer together"}}, {"energy_eV": 30, "distance_Å": {"r²SCAN": 1.182, "LDA": 1.173, "PBE0": 1.186, "ωB97M-V": 1.188, "Hartree–Fock": 1.199, "MP2": 1.184, "CCSD(T)": 1.186, "ZBL": 1.276, "Kr–C": 1.299, "Molière": 1.386}, "formulas'_errors_in_%_of_r²SCAN's_distance": {"ZBL": 8.0, "Kr–C": 10.0, "Molière": 17.3}, "of_the_methods_but_Hartree–Fock": {"spread_in_%_of_r²SCAN's_distance": 1.2, "against_ZBL": "all stop the atoms closer together"}}, {"energy_eV": 100, "distance_Å": {"r²SCAN": 0.897, "LDA": 0.894, "PBE0": 0.898, "ωB97M-V": 0.899, "Hartree–Fock": 0.901, "MP2": 0.898, "CCSD(T)": 0.898, "ZBL": 0.949, "Kr–C": 0.971, "Molière": 1.054}, "formulas'_errors_in_%_of_r²SCAN's_distance": {"ZBL": 5.8, "Kr–C": 8.3, "Molière": 17.5}, "of_the_methods_but_Hartree–Fock": {"spread_in_%_of_r²SCAN's_distance": 0.6, "against_ZBL": "all stop the atoms closer together"}}, {"energy_eV": 300, "distance_Å": {"r²SCAN": 0.684, "LDA": 0.682, "PBE0": 0.684, "ωB97M-V": 0.685, "Hartree–Fock": 0.686, "MP2": 0.684, "CCSD(T)": 0.684, "ZBL": 0.695, "Kr–C": 0.712, "Molière": 0.774}, "formulas'_errors_in_%_of_r²SCAN's_distance": {"ZBL": 1.6, "Kr–C": 4.1, "Molière": 13.1}, "of_the_methods_but_Hartree–Fock": {"spread_in_%_of_r²SCAN's_distance": 0.4, "against_ZBL": "all stop the atoms closer together"}}, {"energy_eV": 1000, "distance_Å": {"r²SCAN": 0.4615, "LDA": 0.4605, "PBE0": 0.4614, "ωB97M-V": 0.4616, "Hartree–Fock": 0.462, "MP2": 0.4616, "CCSD(T)": 0.4616, "ZBL": 0.467, "Kr–C": 0.4786, "Molière": 0.504}, "formulas'_errors_in_%_of_r²SCAN's_distance": {"ZBL": 1.2, "Kr–C": 3.7, "Molière": 9.3}, "of_the_methods_but_Hartree–Fock": {"spread_in_%_of_r²SCAN's_distance": 0.2, "against_ZBL": "all stop the atoms closer together"}}, {"energy_eV": 3000, "distance_Å": {"r²SCAN": 0.307, "LDA": 0.3066, "PBE0": 0.307, "ωB97M-V": 0.3071, "Hartree–Fock": 0.3072, "MP2": 0.3071, "CCSD(T)": 0.3071, "ZBL": 0.3055, "Kr–C": 0.3109, "Molière": 0.313}, "formulas'_errors_in_%_of_r²SCAN's_distance": {"ZBL": -0.5, "Kr–C": 1.3, "Molière": 2.0}, "of_the_methods_but_Hartree–Fock": {"spread_in_%_of_r²SCAN's_distance": 0.2, "against_ZBL": "all stop the atoms farther apart"}}]}, "momentum_transfer_cross_section": {"about": "The classical scattering integral of 1 − cos θ over the impact area, at that energy in the centre-of-mass frame, by our own quadrature. A calculated curve counts only where it's positive, so the pair's attraction is left out. The nuclear stopping is the energy that the moving atom loses to one at rest, integrated over the impact area, and so is that area times half its loss in a head-on collision. It's for the elements' mean masses, and leaves out electronic stopping.", "values": [{"energy_eV": 100, "area_Å²": {"r²SCAN": 3.02, "LDA": 3.0, "PBE0": 3.03, "ωB97M-V": 3.04, "Hartree–Fock": 3.05, "MP2": 3.02, "CCSD(T)": 3.03, "ZBL": 3.41, "Kr–C": 3.57, "Molière": 4.17}, "formulas'_errors_in_%_of_r²SCAN's_area": {"ZBL": 12.9, "Kr–C": 18.3, "Molière": 37.9}, "nuclear_stopping": {"Al on Ga": {"energy_in_the_laboratory_eV": 139, "eV_Å²": {"r²SCAN": 169.0, "ZBL": 190.0}}, "Ga on Al": {"energy_in_the_laboratory_eV": 358, "eV_Å²": {"r²SCAN": 436.0, "ZBL": 492.0}}}}, {"energy_eV": 300, "area_Å²": {"r²SCAN": 1.78, "LDA": 1.77, "PBE0": 1.78, "ωB97M-V": 1.78, "Hartree–Fock": 1.79, "MP2": 1.78, "CCSD(T)": 1.78, "ZBL": 1.9, "Kr–C": 1.99, "Molière": 2.36}, "formulas'_errors_in_%_of_r²SCAN's_area": {"ZBL": 6.7, "Kr–C": 12.0, "Molière": 33.0}, "nuclear_stopping": {"Al on Ga": {"energy_in_the_laboratory_eV": 416, "eV_Å²": {"r²SCAN": 298.0, "ZBL": 317.0}}, "Ga on Al": {"energy_in_the_laboratory_eV": 1075, "eV_Å²": {"r²SCAN": 769.0, "ZBL": 820.0}}}}, {"energy_eV": 1000, "area_Å²": {"r²SCAN": 0.883, "LDA": 0.879, "PBE0": 0.882, "ωB97M-V": 0.884, "Hartree–Fock": 0.885, "MP2": 0.884, "CCSD(T)": 0.884, "ZBL": 0.9, "Kr–C": 0.946, "Molière": 1.09}, "formulas'_errors_in_%_of_r²SCAN's_area": {"ZBL": 1.9, "Kr–C": 7.1, "Molière": 23.2}, "nuclear_stopping": {"Al on Ga": {"energy_in_the_laboratory_eV": 1387, "eV_Å²": {"r²SCAN": 493.0, "ZBL": 502.0}}, "Ga on Al": {"energy_in_the_laboratory_eV": 3584, "eV_Å²": {"r²SCAN": 1270.0, "ZBL": 1300.0}}}}, {"energy_eV": 3000, "area_Å²": {"r²SCAN": 0.407, "LDA": 0.405, "PBE0": 0.406, "ωB97M-V": 0.407, "Hartree–Fock": 0.407, "MP2": 0.407, "CCSD(T)": 0.407, "ZBL": 0.408, "Kr–C": 0.427, "Molière": 0.454}, "formulas'_errors_in_%_of_r²SCAN's_area": {"ZBL": 0.4, "Kr–C": 4.9, "Molière": 11.6}, "nuclear_stopping": {"Al on Ga": {"energy_in_the_laboratory_eV": 4161, "eV_Å²": {"r²SCAN": 681.0, "ZBL": 683.0}}, "Ga on Al": {"energy_in_the_laboratory_eV": 10752, "eV_Å²": {"r²SCAN": 1760.0, "ZBL": 1770.0}}}}]}, "electronic_states": {"about": "In r²SCAN. The screening is the energy as a share of the bare nuclei's repulsion. The spin is the excess of electrons with one spin over those with the other, or 2S. Where S² is well over S(S + 1), the determinant mixes several spin states, and its spin needn't be the true ground state's. Other methods' spins are given where their lowest configuration's differs. A dipole is positive if the second atom's end is. The next configuration's energy is over the lowest's, and is given only where one that was run lies within 1 eV. It has to differ in its numbers of σ, π, δ or φ electrons, or of doubly filled orbitals.", "values": [{"distance_Å": 0.2, "screening": 0.265, "electrons": "19 σ, 20 π, 5 δ", "spin": 2, "S²": 2.0, "highest_filled_level_eV": -4.18, "dipole_D": -0.03, "next_configuration_eV": 0.62, "starts_tried": 15}, {"distance_Å": 0.25, "screening": 0.209, "electrons": "20 σ, 20 π, 4 δ", "spin": 0, "S²": 0.0, "highest_filled_level_eV": -4.19, "dipole_D": -5.39, "starts_tried": 8}, {"distance_Å": 0.3, "screening": 0.164, "electrons": "20 σ, 20 π, 4 δ", "spin": 0, "S²": 0.0, "highest_filled_level_eV": -4.28, "dipole_D": -4.13, "starts_tried": 8}, {"distance_Å": 0.35, "screening": 0.13, "electrons": "20 σ, 20 π, 4 δ", "spin": 0, "S²": 0.0, "highest_filled_level_eV": -4.69, "dipole_D": -1.08, "starts_tried": 6}, {"distance_Å": 0.4, "screening": 0.103, "electrons": "20 σ, 20 π, 4 δ", "spin": 0, "S²": 0.0, "highest_filled_level_eV": -6.57, "dipole_D": 0.83, "starts_tried": 5}, {"distance_Å": 0.45, "screening": 0.0833, "electrons": "20 σ, 20 π, 4 δ", "spin": 0, "S²": 0.0, "highest_filled_level_eV": -6.7, "dipole_D": 1.4, "starts_tried": 5}, {"distance_Å": 0.5, "screening": 0.0685, "electrons": "20 σ, 20 π, 4 δ", "spin": 0, "S²": 0.0, "highest_filled_level_eV": -6.51, "dipole_D": 1.62, "starts_tried": 6}, {"distance_Å": 0.6, "screening": 0.0484, "electrons": "20 σ, 20 π, 4 δ", "spin": 2, "S²": 2.01, "highest_filled_level_eV": -6.69, "dipole_D": 0.7, "starts_tried": 9}, {"distance_Å": 0.7, "screening": 0.0333, "electrons": "20 σ, 20 π, 4 δ", "spin": 0, "S²": 0.0, "highest_filled_level_eV": -6.61, "dipole_D": -0.67, "spin_in_other_methods": {"Hartree–Fock": 2}, "next_configuration_eV": 0.2, "starts_tried": 10}, {"distance_Å": 0.8, "screening": 0.0223, "electrons": "21 σ, 19 π, 4 δ", "spin": 2, "S²": 2.01, "highest_filled_level_eV": -5.99, "dipole_D": -0.31, "next_configuration_eV": 0.49, "starts_tried": 12}, {"distance_Å": 0.9, "screening": 0.0153, "electrons": "21 σ, 19 π, 4 δ", "spin": 2, "S²": 2.01, "highest_filled_level_eV": -5.59, "dipole_D": -0.35, "next_configuration_eV": 0.56, "starts_tried": 11}, {"distance_Å": 1.0, "screening": 0.0108, "electrons": "21 σ, 19 π, 4 δ", "spin": 2, "S²": 2.01, "highest_filled_level_eV": -5.31, "dipole_D": -0.43, "next_configuration_eV": 0.24, "starts_tried": 11}, {"distance_Å": 1.1, "screening": 0.00785, "electrons": "22 σ, 18 π, 4 δ", "spin": 2, "S²": 2.02, "highest_filled_level_eV": -5.44, "dipole_D": 0.04, "next_configuration_eV": 0.04, "starts_tried": 11}, {"distance_Å": 1.2, "screening": 0.00578, "electrons": "22 σ, 18 π, 4 δ", "spin": 2, "S²": 2.02, "highest_filled_level_eV": -5.48, "dipole_D": 0.02, "next_configuration_eV": 0.29, "starts_tried": 11}, {"distance_Å": 1.3, "screening": 0.00425, "electrons": "22 σ, 18 π, 4 δ", "spin": 2, "S²": 2.02, "highest_filled_level_eV": -5.53, "dipole_D": 0.0, "next_configuration_eV": 0.55, "starts_tried": 11}, {"distance_Å": 1.4, "screening": 0.00308, "electrons": "22 σ, 18 π, 4 δ", "spin": 2, "S²": 2.02, "highest_filled_level_eV": -5.58, "dipole_D": -0.01, "next_configuration_eV": 0.82, "starts_tried": 14}, {"distance_Å": 1.5, "screening": 0.00215, "electrons": "22 σ, 18 π, 4 δ", "spin": 2, "S²": 2.03, "highest_filled_level_eV": -5.66, "dipole_D": -0.05, "starts_tried": 14}, {"distance_Å": 1.6, "screening": 0.00142, "electrons": "22 σ, 18 π, 4 δ", "spin": 2, "S²": 2.03, "highest_filled_level_eV": -5.6, "dipole_D": -0.07, "starts_tried": 15}, {"distance_Å": 1.8, "screening": 0.000386, "electrons": "22 σ, 18 π, 4 δ", "spin": 2, "S²": 2.04, "highest_filled_level_eV": -5.19, "dipole_D": -0.14, "starts_tried": 15}, {"distance_Å": 2.0, "screening": -0.000219, "electrons": "22 σ, 18 π, 4 δ", "spin": 2, "S²": 2.03, "highest_filled_level_eV": -4.86, "dipole_D": -0.2, "starts_tried": 16}, {"distance_Å": 2.2, "screening": -0.000537, "electrons": "22 σ, 18 π, 4 δ", "spin": 2, "S²": 2.02, "highest_filled_level_eV": -4.58, "dipole_D": -0.22, "next_configuration_eV": 0.63, "starts_tried": 16}]}, "convergence_with_the_basis": [{"distance_Å": 0.3, "r²SCAN_eV": {"double_zeta": 3224.3, "triple_zeta": 3174.1, "quadruple_zeta": 3170.9}, "triple_over_quadruple_in_%": 0.1}, {"distance_Å": 0.7, "r²SCAN_eV": {"double_zeta": 278.1, "triple_zeta": 275.8, "quadruple_zeta": 275.7}, "triple_over_quadruple_in_%": 0.1}, {"distance_Å": 1.2, "r²SCAN_eV": {"double_zeta": 28.17, "triple_zeta": 27.93, "quadruple_zeta": 27.86}, "triple_over_quadruple_in_%": 0.3}, {"distance_Å": 1.6, "r²SCAN_eV": {"double_zeta": 5.228, "triple_zeta": 5.141, "quadruple_zeta": 5.122}, "triple_over_quadruple_in_%": 0.4}], "against_VASP": {"about": "How close VASP's PAW files can come. These are other runs than those above: r²SCAN without spin and with Fermi smearing of 0.3 eV, for the pair and its atoms, so that both codes treat spin and occupations alike. The values are free energies. VASP had its PBE-made files, a cubic box of 11 Å and the stated cutoff. Its error is against PySCF with all electrons, and includes those of its frozen cores, its overlapping spheres, its cutoff and its box, and that of PySCF's basis. The box's reached 3.5% in tests with Cs, at 3 eV. VASP's error is given as a percentage only where the all-electron repulsion is over 3 eV. A null is a run that didn't converge or finish, as VASP's may not where its spheres overlap far.", "values": [{"distance_Å": 0.8, "all_electrons_eV": 162.5, "VASP_eV": {"Al and Ga at 400 eV": 69.14, "Al and Ga_d at 400 eV": 61.97, "Al_sv_GW and Ga_sv_GW at 900 eV": null}, "error_in_%": {"Al and Ga at 400 eV": -57.5, "Al and Ga_d at 400 eV": -61.9}}, {"distance_Å": 0.9, "all_electrons_eV": 99.1, "VASP_eV": {"Al and Ga at 400 eV": 52.94, "Al and Ga_d at 400 eV": 46.03, "Al_sv_GW and Ga_sv_GW at 900 eV": 35.49}, "error_in_%": {"Al and Ga at 400 eV": -46.6, "Al and Ga_d at 400 eV": -53.6, "Al_sv_GW and Ga_sv_GW at 900 eV": -64.2}}, {"distance_Å": 1.0, "all_electrons_eV": 63.14, "VASP_eV": {"Al and Ga at 400 eV": 40.65, "Al and Ga_d at 400 eV": 36.65, "Al_sv_GW and Ga_sv_GW at 900 eV": 36.86}, "error_in_%": {"Al and Ga at 400 eV": -35.6, "Al and Ga_d at 400 eV": -42.0, "Al_sv_GW and Ga_sv_GW at 900 eV": -41.6}}, {"distance_Å": 1.1, "all_electrons_eV": 41.83, "VASP_eV": {"Al and Ga at 400 eV": 31.12, "Al and Ga_d at 400 eV": 29.9, "Al_sv_GW and Ga_sv_GW at 900 eV": 32.63}, "error_in_%": {"Al and Ga at 400 eV": -25.6, "Al and Ga_d at 400 eV": -28.5, "Al_sv_GW and Ga_sv_GW at 900 eV": -22.0}}, {"distance_Å": 1.2, "all_electrons_eV": 28.46, "VASP_eV": {"Al and Ga at 400 eV": 23.55, "Al and Ga_d at 400 eV": 23.95, "Al_sv_GW and Ga_sv_GW at 900 eV": 26.83}, "error_in_%": {"Al and Ga at 400 eV": -17.3, "Al and Ga_d at 400 eV": -15.8, "Al_sv_GW and Ga_sv_GW at 900 eV": -5.7}}, {"distance_Å": 1.3, "all_electrons_eV": 19.58, "VASP_eV": {"Al and Ga at 400 eV": 17.43, "Al and Ga_d at 400 eV": 18.36, "Al_sv_GW and Ga_sv_GW at 900 eV": 19.72}, "error_in_%": {"Al and Ga at 400 eV": -11.0, "Al and Ga_d at 400 eV": -6.3, "Al_sv_GW and Ga_sv_GW at 900 eV": 0.7}}, {"distance_Å": 1.4, "all_electrons_eV": 13.42, "VASP_eV": {"Al and Ga at 400 eV": 12.52, "Al and Ga_d at 400 eV": 13.33, "Al_sv_GW and Ga_sv_GW at 900 eV": 13.61}, "error_in_%": {"Al and Ga at 400 eV": -6.7, "Al and Ga_d at 400 eV": -0.6, "Al_sv_GW and Ga_sv_GW at 900 eV": 1.4}}, {"distance_Å": 1.5, "all_electrons_eV": 9.013, "VASP_eV": {"Al and Ga at 400 eV": 8.66, "Al and Ga_d at 400 eV": 9.169, "Al_sv_GW and Ga_sv_GW at 900 eV": 9.095}, "error_in_%": {"Al and Ga at 400 eV": -3.9, "Al and Ga_d at 400 eV": 1.7, "Al_sv_GW and Ga_sv_GW at 900 eV": 0.9}}, {"distance_Å": 1.6, "all_electrons_eV": 5.832, "VASP_eV": {"Al and Ga at 400 eV": 5.71, "Al and Ga_d at 400 eV": 5.948, "Al_sv_GW and Ga_sv_GW at 900 eV": 5.85}, "error_in_%": {"Al and Ga at 400 eV": -2.1, "Al and Ga_d at 400 eV": 2.0, "Al_sv_GW and Ga_sv_GW at 900 eV": 0.3}}, {"distance_Å": 1.8, "all_electrons_eV": 1.906, "VASP_eV": {"Al and Ga at 400 eV": 1.927, "Al and Ga_d at 400 eV": 1.916, "Al_sv_GW and Ga_sv_GW at 900 eV": 1.896}}, {"distance_Å": 2.0, "all_electrons_eV": -0.037, "VASP_eV": {"Al and Ga at 400 eV": -0.002, "Al and Ga_d at 400 eV": -0.043, "Al_sv_GW and Ga_sv_GW at 900 eV": -0.045}}]}, "run_times": ["a free atom's levels in PySCF, in r²SCAN and then Hartree–Fock, to choose its frozen core, 2 runs (1 atoms): 2 to 3 s each on 16 vCPUs (AMD EPYC).", "all-electron runs of a free atom in PySCF: a search of its configurations in r²SCAN, and then LDA, PBE0, ωB97M-V, Hartree–Fock, MP2 and CCSD(T), 2 runs (1 atoms): 10 to 21 s each on 16 vCPUs (AMD EPYC).", "all-electron runs of the pair at each distance in PySCF: a search of its configurations in r²SCAN, and then LDA, PBE0, ωB97M-V, Hartree–Fock, MP2 and CCSD(T) (2 atoms): 2,585 s on 16 vCPUs (AMD EPYC).", "a search of the pair's configurations, in all-electron Hartree–Fock in PySCF (2 atoms): 331 s on 16 vCPUs (Intel Xeon).", "all-electron r²SCAN single points without spin in PySCF, of the pair and its atoms (2 atoms): 60 s on 16 vCPUs (Intel Xeon)."]}